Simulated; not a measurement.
{"step": "CH3* → CH2* + H*", "covered_by": "CH3*, 8 in the cell, or 7.2 a nm²", "face": "Mo(321)", "about": "Part of a network of reactions for the thermal atomic layer deposition of Mo on itself. The slab was cut from the crystal at rev-vdW-DF2's lattice (a = 3.149 Å), and is 8.2 Å thick, with its lowest 45% of atoms held. It has narrow (110) terraces, between close-packed steps. In rev-vdW-DF2's tests of this slab with Cl, CO and an adatom, a finer k-mesh than the energies' moved an energy of adsorption by up to 0.02 eV (0.9%), a wider cell (where the site was the same) by 0.010 eV (0.5%), and more held layers by 0.007 eV (0.4%), where the percentages are of those energies' mean size.", "method": "Plane-wave PAW DFT in our DFT code. rev-vdW-DF2 made the structures and vibrations, from starts that learned potentials proposed, and r²SCAN+rVV10, optB88-vdW and RPBE are single points on those structures. optB88-vdW is close kin to rev-vdW-DF2, so their agreement shows little. RPBE has no dispersion, so it binds large fragments too weakly, to the slab and to each other. A star marks what is adsorbed. Energies are electronic, with no zero-point energy unless they say so. PET-MAD ran with D3 dispersion. The slab is Mo66, with its lowest 30 atoms held, in a cell of 1.11 nm² by 25 Å, with a dipole correction. Its k-mesh is 2×2 shifted for structures and 3×3 for energies, which are extrapolated from a Gaussian smearing of 0.2 eV. Each energy had a search for lower electronic states. rev-vdW-DF2's also tested for a magnet, and the other methods have spin only where it found one. In a bond or a structure the slab's atoms are marked (s) and the layer's (l), and z is from the slab's highest atom under the layer alone. Atoms count as bonded within 1.22 times the sum of their covalent radii plus 0.1 Å, and hollows of different stacking aren't told apart. Wavenumbers are with the slab held still, so by the reduced mass the stretch of a bond to one of its atoms is too low, by up to about half where that atom is much the lighter. The layer is held still too, so the stretch of a heavy atom's bond to one of its light atoms can be several times too low. The layer's copies are spectators, and whatever the equation names is added to them. Every structure has that same count, which stay whole on the slab but are arranged anew, and its energy is taken against the layer alone, as its own search arranged it, which needn't be the lowest way. What is added can squeeze the spectators into the rest of a small cell, which can cost more than on a wide face at this coverage. Only a metal atom that is added, bare or in a complex, may bond to spectators, and not if one of its ligands is their like. Any other bond to one counts as another species, and so as another step. Whether such a layer would form, or last at a process's temperature, isn't tested here. Each reactant and product is at its lowest found, in a cell of its own with the whole layer.", "the_layer_alone_in_rev-vdW-DF2": {"copies_by_their_bonds": {"C to 2 Mo": 6, "C to 3 Mo": 2}}, "search": "The learned potential PET-MAD began 18 scans and 40 guesses with the bonds half made, tried tops in 64 further arrangements of the spectators, and refined the lowest. DFT tried 2 of its lowest paths, and a lower one may exist. Moves between sites, of the spectators too, are taken to be faster than the step.", "known_errors": ["Against 15 barriers of small molecules on Ru, Rh, Ir and NiAl, derived from measurements (three are those of functionals that match molecular beams, one of them RPBE), the mean absolute error was 0.41 eV (46% of the mean size) in rev-vdW-DF2, 0.50 (55%) in r²SCAN+rVV10, 0.35 (39%) in optB88-vdW and 0.16 (18%) in RPBE. On average rev-vdW-DF2 put the 7 from the gas 0.56 eV (77%) too low, the 5 splittings on the surface 0.29 eV (31%) too low and the 3 recombinations 0.28 eV (22%) too high. In rev-vdW-DF2, 29 differences between them of over 0.2 eV (0.87 on average) were 58% off, and 86% had the right sign. So rev-vdW-DF2 missed our pass mark (0.2 eV and 25%, with differences under 50% off and 85% right in sign). RPBE met it. Trends between faces are barely tested. No measured case had a halogen, a precursor or a large ligand, or was on Mo or a silicide.", "That check is of clean faces. Among spectators only two values were checked, water's binding among O on Ru and CO's barrier to burning among O on Rh (with 0.44 of a layer, against the measured 0.5), and the mean absolute error was 0.18 eV (20% of the mean size) in rev-vdW-DF2, 0.33 (37%) in r²SCAN+rVV10, 0.18 (21%) in optB88-vdW and 0.27 (30%) in RPBE. These are too few for a pass.", "A lower arrangement may exist. A fragment that is no step's reactant has seldom had such a start.", "Of 161 random states and tops on covered faces, a search twice as long from another seed found one lower by over 0.1 eV for 29 (18%), by 1.12 eV at most, and only a higher one for 25. It found one for 1 of the 2 that had none.", "In 14 random cases with no spin in the narrower cells, VASP's r²SCAN+rVV10 gave the saddles' heights over their two ends within 0.008 eV of this program's on average (1.0% of their mean size), and 0.04 eV at worst."], "outcome": "The top is a saddle that was converged on DFT's forces, with a negative curvature along its mode. DFT relaxations from its two sides gave the structures before and after it. Those could stop at 0.05 eV/Å, so either may be a shelf and no true minimum.", "top_above_the_reactants_eV": {"covered": {"rev-vdW-DF2": 0.44, "r²SCAN+rVV10": 0.49, "optB88-vdW": 0.5, "RPBE": 0.48, "range": "0.06 eV, 13% of their mean size (0.06 eV without RPBE)"}, "clean": {"rev-vdW-DF2": 0.7, "r²SCAN+rVV10": 0.75, "optB88-vdW": 0.82, "RPBE": 0.94}}, "top_above_the_products_eV": {"covered": {"rev-vdW-DF2": 0.96, "r²SCAN+rVV10": 1.04, "optB88-vdW": 0.99, "RPBE": 0.94, "range": "0.10 eV, 10% of their mean size (0.08 eV without RPBE)"}, "clean": {"rev-vdW-DF2": 0.79, "r²SCAN+rVV10": 0.91, "optB88-vdW": 0.84, "RPBE": 0.9}}, "reaction_energy_eV": {"covered": {"rev-vdW-DF2": -0.52, "r²SCAN+rVV10": -0.55, "optB88-vdW": -0.49, "RPBE": -0.46, "range": "0.09 eV, 18% of their mean size (0.06 eV without RPBE)", "signs": "agree"}, "clean": {"rev-vdW-DF2": -0.08, "r²SCAN+rVV10": -0.16, "optB88-vdW": -0.02, "RPBE": 0.04}}, "rise_of_the_top_from_the_clean_face_eV": {"rev-vdW-DF2": 0.21, "r²SCAN+rVV10": 0.27, "optB88-vdW": 0.21, "RPBE": 0.4, "range": "0.19 eV, 70% of their mean size (0.06 eV without RPBE)", "signs": "agree"}, "rates": {"about": "By transition-state theory, at kT/h over the highest in free energy of the top and the two sides, with no tunnelling, diffusion or count of equivalent paths. Where two fragments meet, a constant is per site, and is to be multiplied by both coverages. The adsorbate's atoms vibrate harmonically on a rigid slab, with imaginary modes and those under 50 cm⁻¹ raised to that, which understates the entropy of what is loosely bound. They leave out the layer's own vibrations and the entropy of its arrangements.", "°C": [200, 300, 400], "forward": {"rev-vdW-DF2_zero_point_change_to_the_top_eV": -0.18, "rev-vdW-DF2_prefactor_over_the_top_at_300_°C_per_s": "5.3e+12", "log10_rate_constant_per_s": {"rev-vdW-DF2": [9.9, 10.5, 10.9], "r²SCAN+rVV10": [9.4, 10.0, 10.5], "optB88-vdW": [9.3, 9.9, 10.4], "RPBE": [9.5, 10.1, 10.5], "range": [0.6, 0.6, 0.5], "range_without_RPBE": [0.6, 0.6, 0.5]}}, "backward": {"rev-vdW-DF2_zero_point_change_to_the_top_eV": -0.02, "rev-vdW-DF2_prefactor_over_the_top_at_300_°C_per_s": "1.1e+13", "log10_rate_constant_per_s": {"rev-vdW-DF2": [3.0, 4.8, 6.1], "r²SCAN+rVV10": [2.2, 4.1, 5.5], "optB88-vdW": [2.6, 4.5, 5.8], "RPBE": [3.2, 4.9, 6.2], "range": [1.0, 0.8, 0.7], "range_without_RPBE": [0.8, 0.7, 0.6]}}}, "in_rev-vdW-DF2": {"apart": {"CH3*": "C to 2 Mo", "CH2*": "C to 3 Mo; H to 1 Mo", "H*": "H to 3 Mo"}, "along_the_path": {"before": {"eV_against_the_top_on_the_structures_mesh": -0.46, "parting_C1–H4_Å": 1.12, "bonded": "C to 3 Mo"}, "top": {"eV_against_the_top_on_the_structures_mesh": 0.0, "parting_C1–H4_Å": 1.67, "bonded": "C to 3 Mo; H to 1 Mo; H to 2 Mo"}, "after": {"eV_against_the_top_on_the_structures_mesh": -0.1, "parting_C1–H4_Å": 2.1, "bonded": "C to 3 Mo; H to 1 Mo; H to 3 Mo"}}, "at_the_top": {"bonds_to_the_slab_Å": {"C1–Mo(s)": [2.2, 2.2, 2.33], "H3–Mo(s)": [2.08], "H4–Mo(s)": [1.82, 2.05]}, "own_bonds_Å": {"C1–H2": 1.11, "C1–H3": 1.15}, "bader_charge_e": -0.91, "bader_charges_e": {"C1": -0.71, "H2": 0.04, "H3": -0.01, "H4": -0.22}, "work_function_eV": {"the_layer_alone": 3.82, "with_it": 3.76}, "wavenumbers_cm-1": "718i 297 334 345 460 572 732 908 1312 1533 2494 2930", "to_the_nearest_spectators_Å": ["H2–H(l) 2.08", "H4–H(l) 2.25", "H4–C(l) 2.71"], "structure_Å": "C1 0.00 0.00 0.36; H2 0.42 -0.61 1.18; H3 -0.56 0.83 0.91; H4 -1.24 -1.11 0.27; Mo(s) -1.16 -0.76 -1.51; Mo(s) -0.15 1.82 -0.87; Mo(s) 1.79 -0.18 -0.90; Mo(s) -3.23 -1.51 -0.01; H(l) 0.11 -2.61 1.64; H(l) -2.49 0.02 1.76; C(l) -2.57 -2.87 1.85"}}, "run_times": ["a search for a fragment's layers with the learned potential PET-MAD (138 atoms): 4,027 s on 16 vCPUs (AMD EPYC).", "anneals by molecular dynamics, and relaxations with a learned potential, and not DFT (98 atoms): 57 s on one shared H100.", "relaxations with a learned potential, and not DFT (98 atoms): 3 s on one shared H100.", "rev-vdW-DF2 relaxation of a slab in our DFT code, 5 runs (98 atoms): 101 to 169 s each on 16 vCPUs (AMD EPYC, Intel Xeon).", "rev-vdW-DF2 single point on a slab in our DFT code, with a search for lower electronic states, 3 runs (98 to 102 atoms): 35 to 423 s each on 16 vCPUs (AMD EPYC).", "a search for a fragment's poses with the learned potential PET-MAD (70 atoms): 120 s on 16 vCPUs (Intel Xeon).", "a search for a step's saddles with the learned potential PET-MAD, 2 runs (70 to 102 atoms): 395 to 1,159 s each on 16 vCPUs (AMD EPYC).", "a search for a fragment's poses among spectators with the learned potential PET-MAD (102 atoms): 388 s on 16 vCPUs (AMD EPYC).", "rev-vdW-DF2 search for a saddle and its ends in our DFT code, with the learned potential PET-MAD choosing the steps (102 atoms): 636 s on 16 vCPUs (Intel Xeon).", "r²SCAN+rVV10 single point on a slab in our DFT code, with a search for lower electronic states, 2 runs (98 to 102 atoms): 221 to 287 s each on 16 vCPUs (AMD EPYC, Intel Xeon).", "optB88-vdW single point on a slab in our DFT code, with a search for lower electronic states, 2 runs (98 to 102 atoms): 98 to 213 s each on 16 vCPUs (AMD EPYC, Intel Xeon).", "RPBE single point on a slab in our DFT code, with a search for lower electronic states, 2 runs (98 to 102 atoms): 57 to 78 s each on 16 vCPUs (AMD EPYC).", "rev-vdW-DF2 force constants of an adsorbate by finite differences in our DFT code (102 atoms): 368 s on 16 vCPUs (AMD EPYC)."]}